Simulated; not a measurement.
{"formula": "Sr2CrRuO6", "space_group": "C2/m", "property": "refractive index and optical absorption", "method": {"name": "r²SCAN+U by independent particles, moved to HSE06's gap, without excitons, local fields, phonons or spin–orbit coupling", "program": "dft", "known_error": "We have no test on magnets, and in our tests on 54 other crystals with direct gaps over 1.2 eV, it missed the refractive index measured below the gap by 3% on average."}, "notes": ["In a magnet one shift for all transitions is crude, and those within an ion's own shell, which colour many such crystals, are missing.", "The onsets share the error of HSE06's gap. In our tests on 44 magnetic insulators of 3d metals, HSE06 missed the measured gap, mostly an edge of absorption, by 0.7 eV on average, and was usually too wide.", "Coordinates of k are in the reciprocal axes of the conventional cell.", "The remaining notes are on the crystal's structure and ground state.", "r²SCAN+U can choose the wrong magnetic order, or give one to a crystal that really has none."], "caution": "Some of these results are doubtful; see the notes after them.", "structure": {"cell": {"a": 9.524, "b": 5.493, "c": 5.521, "beta": 125.42}, "sites": [["Sr", "4i", 0.2501, 0, 0.7492], ["Cr", "2a", 0, 0, 0], ["Ru", "2d", 0, 0.5, 0.5], ["O", "4i", 0.2508, 0, 0.2142], ["O", "8j", 0.0188, 0.2507, 0.2698]], "relaxed_in": "r²SCAN+U (U = 1 eV on Cr)", "starting_structure": "a calculated one from the Alexandria database"}, "values": {"refractive_index_at_long_wavelengths": 2.58, "electronic_permittivity": 6.68, "refractive_index_at_589_nm": 3.08, "refractive_index_at_589_nm_by_polarisation": {"along b": 3.07, "nearly perpendicular to the ab plane": 3.08, "at 5° from a": 3.09}, "birefringence_at_long_wavelengths": 0.011, "birefringence_at_589_nm": 0.022, "abbe_number": null, "onset_of_direct_absorption_at_1_per_μm_eV": 2.3, "onset_above_band_gap_eV": 0.26, "onset_of_direct_absorption_at_10_per_μm_eV": 2.48, "direct_absorption_at_589_nm_per_μm": 0.0059, "efficiency_of_an_ideal_solar_cell_0.5_μm_thick_by_direct_absorption_percent": 15.2}, "ground_state": {"method": "r²SCAN+U", "program": "dft", "energy_above_hull_meV_per_atom": 0, "magnetic_order": "ferrimagnetic"}, "notes_on_the_results": {"notes": ["Every transition is moved up by 1.00 eV, which makes the least direct gap 2.10 eV, as in HSE06. The band gap in HSE06 is 2.04 eV, and without phonons nothing is absorbed between the two.", "The transition across r²SCAN+U's least direct gap, at the zone-boundary point k = (0.5, 0.5, −0.5), is forbidden or nearly so: its Kane energy 2|p|²/m is under 0.01 eV. The first transition at that point whose mean Kane energy is 1 eV or more lies 1.76 eV higher.", "The polarisations' onsets lie close together: their spread, from where one reaches 1 per μm to where all do, is 0.04 eV.", "Up to 9 eV, the mean ε₂, smoothed by 0.1 eV, has peaks of 12 at 2.7 eV, 6.5 at 4.1 eV, 4.1 at 5.4 eV and 5.5 at 7.3 eV.", "Light of 589 nm lies above the direct gap, so the index there is the real part of a complex one, which we haven't tested and which can change fast with the wavelength. The mean index rises by 1.5816 from 656 to 486 nm, for an Abbe number of 1.3, which doesn't count, since the crystal absorbs at or near those wavelengths.", "Sunlight (AM1.5G) offers 13.6 mA/cm² above the band gap of 2.04 eV, of which a film 500 nm thick on a mirror, with no reflection at its front, absorbs 9.5 by direct transitions. With only the radiative loss of a perfect absorber with that gap, a film's efficiency would be 15.2%.", "HSE06 can hold up moments and open a false gap in a compound of a 4d or 5d metal that is really a metal, as many ruthenates and molybdates are.", "The remaining notes are on the crystal's structure and ground state.", "The crystal has moments on Ru, which has no U, and in our tests on such compounds the gap in r²SCAN+U was typically a third of HSE06's.", "The ground state leaves out spin–orbit coupling, which is strong on Ru, and can change or remove the moments, and with them the order and any gap."]}, "run_times": {"this_property": ["HSE06 single point with band energies (10 atoms, 4×4×4 k-mesh, bands at 3 k-points, spin-polarised): 21 s on 16 vCPUs (AMD EPYC).", "r²SCAN+U single point with independent-particle optics (10 atoms, 300 k-points, 150-point k-mesh for the optics, 91 bands, k·p interpolation between the k-points, spin-polarised): 30 s on 16 vCPUs (AMD EPYC).", "r²SCAN+U single point with independent-particle optics (10 atoms, 300 k-points, 1 k-point for the optics, 34 empty bands, spin-polarised): 23 s on 16 vCPUs (AMD EPYC).", "Together these used 20 vCPU-minutes."]}}